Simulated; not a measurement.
{"formula": "Ba4PtTi2O10", "space_group": "Cmce", "property": "point defect", "of": {"defect": "Ba vacancy", "site": ["Ba", "8f", 0, 0.2346, 0.1049]}, "method": {"name": "r²SCAN supercell at one k-point, searched from several starting structures in PBEsol, corrected for its size, and set against HSE06's band edges", "program": "VASP 6.6.1, with our DFT code for the band edges and the permittivity, and pydefect 0.10.1 for the correction", "known_error": "This sort of defect wasn't checked systematically, but donors' levels deeper than 0.1 eV were 0.4 eV from measured ones on average, and anion vacancies' 0.6 eV, and localised holes were up to 0.8 eV too deep; formation energies were 0.5 eV off for Schottky and Frenkel pairs, nearly all in halides, and a like calculation of neutral oxygen vacancies was 0.8 eV off."}, "notes": ["Only the nearest neighbours are listed, so longer bonds may be left out. In such a compound of Pt and Ti, HSE06's gap may be too wide as well as too narrow, and the levels' depths err with it. The edges' error also passes into the formation energies of charged states, and of those with a shallow or localised carrier.", "The remaining notes are on the crystal's structure and ground state.", "In our tests on compounds of Rh, Ir, Pd, Pt or Au with oxygen or a halogen, the gap in r²SCAN was typically 30 to 50% narrower than HSE06's, which may itself be too wide.", "With spin–orbit coupling a gap in r²SCAN is usually too narrow, so it needn't be nearer the real one than the gap without."], "caution": "Some of these results are doubtful; see the notes after them.", "values": {"host_band_gap_eV": 3.71, "stable_charges": [0, -1, -2], "further_charges_may_be_stable": true, "transition_levels": [{"charges": "0/-1", "above_valence_band_eV": null, "below_conduction_band_eV": null}, {"charges": "-1/-2", "above_valence_band_eV": 0.92, "below_conduction_band_eV": 2.79, "kind": "hole localised at the defect"}], "formation_energy_with_fermi_level_at_valence_band_top_eV": {"0": null, "-1": 3.59, "-2": 4.5}, "formation_energy_with_fermi_level_in_mid_gap_eV": 0.8, "growth_for_these_energies": {"favours_the_defect": "most", "chemical_potentials_from_elements_at_0_K_eV": {"Ba": -5.26}, "in_equilibrium_with": ["O₂ gas at 1000 K and 1 bar", "solid Ba₆PtTi₅O₁₈ from the Materials Project", "solid BaPt₂O₄ from our own calculations"]}, "opposite_growth": {"chemical_potentials_from_elements_at_0_K_eV": {"Ba": -4.14}, "in_equilibrium_with": ["elemental Pt", "solid Ba₂TiO₄ from the Materials Project", "solid Ba₂PtO₃ (structure by analogy)"], "adds_to_formation_energy_eV": 1.12}, "unpaired_electrons": {"-1": 1, "-2": 0}, "capture_of_a_carrier": {"charge_before": -1, "captures": "electron", "zero_phonon_line_eV": 2.79, "relaxation_energy_eV": 0.78, "mean_phonon_energy_meV": 68, "huang_rhys_factor": 11.5, "classical_barrier_to_nonradiative_capture_eV": 1.28, "emission_peak_if_radiative_eV": 2.0, "emission_width_at_300_K_eV": 0.59}}, "structure": {"cell": {"a": 5.786, "b": 13.403, "c": 13.134}, "sites": [["Ba", "8f", 0, 0.0306, 0.3593], ["Ba", "8f", 0, 0.2346, 0.1049], ["Pt", "4a", 0, 0, 0], ["Ti", "8f", 0, 0.1368, 0.8444], ["O", "8e", 0.25, 0.3767, 0.25], ["O", "8f", 0, 0.0352, 0.151], ["O", "8f", 0, 0.2302, 0.351], ["O", "16g", 0.2251, 0.1095, 0.9615]], "relaxed_in": "r²SCAN", "starting_structure": "a calculated one from the Materials Project"}, "ground_state": {"method": "r²SCAN", "program": "our DFT code", "energy_above_hull_meV_per_atom": 0, "magnetic_order": "none"}, "notes_on_the_results": {"notes": ["Charges from +2 to −2 were calculated, in a supercell of 102 atoms whose images lie 11.0 Å apart. There, at one mean-value k-point, away from Γ, VASP relaxed 43 defect structures with PBEsol, and then, with r²SCAN, the best at each charge that the defect held. A relaxation stops, often at its first step in the second functional, once it is predicted to gain under 4 meV more in the first or 8 meV in the second, and that gain is counted. One that runs out of steps may have up to 50 meV left. The size correction (after Kumagai and Oba) uses a static permittivity of 17 to 35 by axis. Of two sites it is on the one that is lowest at a charge of −2, by 0.51 eV in PBEsol. Its other charges were started only there, and on another site its levels may differ.", "Aligned by the mean electrostatic potential, HSE06's valence-band top lies 0.85 eV below r²SCAN's, and its conduction-band bottom 0.46 eV above r²SCAN's, whose gap is 2.40 eV with the supercell's settings. These values leave out spin–orbit coupling, which narrows the ground state's gap by 0.11 eV. Unless it is said below, a deep level stays put while those edges move, so its depth changes by that edge's shift.", "The level (0/−1) isn't given: a further hole may well be held like the one before it, but this method can't show how deeply. At the level (−1/−2) the hole is localised on and around one Pt (one with 6 O neighbours). Its energy is taken from the orbital that it empties, in the distorted cell with that orbital filled, since r²SCAN would spread it out, and moves with the valence-band top from r²SCAN to HSE06. It isn't known whether the defect can turn positive.", "At a charge of −2, its 10 nearest O (at first 2.74 to 3.23 Å away) move by up to 0.3 Å outwards. At a charge of −1 the defect has the localised hole. 48% of its orbital is on one Pt, with 39% in all on three O nearby. The Pt's 6 bonds to O, of 2.03 Å, shorten by between 0.00 and 0.09 Å.", "At a charge of 0 it or the atoms near it can rearrange, but the best such structure that was found misses being stable by 0.59 eV where it comes nearest: one O atom nearby moves 1.2 Å, and then has 1 O at 1.50 Å.", "At a charge of −1 the defect can capture an electron from the conduction-band bottom, which frees 2.79 eV. The atoms then move, by 1.9 amu^½ Å in mass-weighted distance, and give 0.78 eV to phonons, so the emission peaks at 2.00 eV. Of that relaxation, 0.28 eV is the correction for the cell's size, mostly for the ions' polarisation beyond it. The motion and its forces are only those within the cell. By the forces that set off that motion, the phonons' mean energy is 68 meV, and so the Huang–Rhys factor is 11. That makes the band 0.54 eV wide at half its height in the cold, and 0.59 eV at 300 K. The two states' parabolas cross 1.3 eV up, which is the classical barrier to capture without light. Any error in HSE06's gap passes into these energies. Stiff modes rule the phonons' mean energy, so the Huang–Rhys factor is a lower bound. The electron is taken from its band's edge, though by this method it first traps itself in this crystal, by 0.23 eV, which would lower the zero-phonon line by as much. In our tests in GaN, this method's emission peaks were 0.15 to 0.9 eV too low.", "At a charge of +2 at least one starting structure didn't settle, or rearranged the whole cell, and is left out. At a charge of 0 or above, the vacancy's holes can bond the anions around it in many ways. So further starting structures brought those anions together, or moved one towards the empty site. The most promising new structures, if any, were also relaxed in r²SCAN, and count where it finds them clearly lower. A still lower one isn't ruled out.", "These further numbers aren't settled. By r²SCAN's own states, at +2, +1, 0, −1 and −2, without the trapped one, (0/−2) lies 0.20 eV above the valence-band top, and the metastable (0/−1) lies 0.30 eV above the valence-band top. A carrier in a wide orbital is counted from its band edge there, and moves with it from r²SCAN to HSE06. The energy of so spread a hole depends on the cell. At its one k-point, the perfect crystal's highest filled level lies 0.14 eV below the valence-band top.", "With the Fermi level at the conduction-band bottom, Pt on Ba's site and a distant vacancy of Pt together cost 3.1 eV less, so there this vacancy may turn into such a pair. By this method a hole also traps itself in the perfect crystal, by 0.55 eV, so no more than the rest of its depth binds it to the defect.", "These numbers aren't settled, and are only for information. With the Fermi level at the valence-band top, the formation energy came out at 3.52 eV or less at a charge of 0. A bound isn't a run's energy, but that of the next charge with a weakly bound carrier added.", "With the Fermi level at the valence-band top, the formation energy is 4.46 eV at a charge of +2. By these runs that charge is never stable, and in a larger cell the defect may not keep it.", "O₂ is taken as no richer than at 1000 K and 1 bar, and all else is at 0 K. With the Fermi level less than 1.45 eV below the conduction-band bottom its energy is below zero, so it would form until it had pushed the Fermi level back.", "The remaining notes are on the crystal's structure and ground state.", "The ground state's band edges weren't searched for again with spin–orbit coupling, so its gap with that may be too wide."]}, "run_times": {"this_property": ["Our DFT code, HSE06 single point with band energies (34 atoms, 24 k-points, bands at 1 k-point): 3.3 min on 32 vCPUs (AMD EPYC).", "Our DFT code, r²SCAN single point with band energies (34 atoms, 75 k-points, bands at 4 k-points): 15 s on 16 vCPUs (AMD EPYC).", "Our DFT code, r²SCAN DFPT Γ-point phonons, permittivity and Born charges with their ground state (34 atoms, 30 k-points, further k-points of its own for the field's response): 3.3 min on 16 vCPUs (AMD EPYC).", "pydefect, finite-size charge corrections, 36 runs: 2 to 5 s each on 4 vCPUs, summing to 1.7 min.", "Its runs, timed or not, include those on the perfect crystal, and any on an element, but not those behind its hull of competing phases."]}}